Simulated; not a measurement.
{"formula": "SiH", "space_group": "P-3m1", "property": "surface energy and band edges", "of": {"face": "(0 0 0 1)", "termination": "H, with Si at 1.49 Å beneath it as cut"}, "method": {"name": "r²SCAN+rVV10 on a slab, with HSE06 for the band edges that are marked so", "program": "dft", "known_error": "In our tests on ten faces, ionisation energies were on average 0.4 eV off in HSE06 and 0.8 in r²SCAN, and up to 1.1 and 1.7 too low (MgO), and seven faces' affinities 0.3 and 0.4 eV off on average, and up to 0.9 and 1.2; the surface energy is untested."}, "notes": ["Layers, chains or molecules can stay where the learned potential left them, with forces under the limit, so the outer atoms' moves are unsure.", "The cut breaks no bond between nearest neighbours.", "The slab is bare and stoichiometric. A learned potential (PET-OMat) chose its cut and starting positions, from which r²SCAN+rVV10 relaxed it, with its middle held. A reconstruction may have been missed.", "The remaining notes are on the crystal's structure and ground state.", "The gap in r²SCAN+rVV10 is typically 20 to 30% too narrow, by our tests."], "values": {"surface_energy_J_per_m2": 0.081, "cleavage_energy_meV_per_A2": 10.1, "ionisation_energy_eV": 5.3, "electron_affinity_eV": 3.08, "ionisation_energy_hse06_eV": 5.57, "electron_affinity_hse06_eV": 2.84, "gap_at_face_eV": 2.22, "tensile_surface_stress_averaged_over_directions_N_per_m": 0.1, "outer_atoms_move_out_from_slab_middle_A": {"H": 0.0}}, "structure": {"cell": {"a": 3.869, "c": 4.992}, "sites": [["Si", "2d", "1/3", "2/3", 0.0717], ["H", "2d", "1/3", "2/3", 0.3706]], "relaxed_in": "r²SCAN+rVV10", "starting_structure": "a measured one from the Crystallography Open Database", "slab": {"atoms": 20, "thickness_A": 25.0, "surface_cell": {"a": 3.87, "b": 3.87, "gamma": 120.0}}}, "ground_state": {"method": "r²SCAN+rVV10", "program": "dft", "energy_above_hull_meV_per_atom": 49, "magnetic_order": "none"}, "notes_on_the_results": {"notes": ["The remaining notes are on the crystal's structure and ground state.", "Its volume ends 6% smaller and its cell's c ends 8% shorter than in the measured structure from which it began. The calculation leaves out thermal and zero-point expansion."]}, "run_times": {"this_property": ["The learned potential PET-OMat, first guess at the structure, which DFT may not use (4 atoms): 8 s on 4 vCPUs (Intel Xeon).", "The learned potential PET-OMat, screening and relaxations of candidate slabs (at most 128 atoms, 12 faces): 1.8 min on 16 vCPUs (AMD EPYC).", "r²SCAN+rVV10 relaxation in a fixed cell (12 atoms, 25 k-points, cell with vacuum, 3 steps): 7 s on 4 vCPUs (AMD EPYC).", "r²SCAN+rVV10 single point, 2 runs: 3 s (12 atoms, 36 k-points, cell with vacuum) and 3 s (4 atoms, 180 k-points) on 4 vCPUs (Intel Xeon 6975P-C).", "r²SCAN+rVV10 relaxation in a fixed cell (20 atoms, 25 k-points, cell with vacuum, 2 steps): 6 s on 16 vCPUs (AMD EPYC).", "r²SCAN+rVV10 single point, 2 runs (cell with vacuum): 5 s (12 atoms, 16 k-points) and 7 s (20 atoms, 36 k-points) on 4 vCPUs (AMD EPYC).", "r²SCAN+rVV10 single point with band energies (20 atoms, 36 k-points, bands at 16 k-points, cell with vacuum): 6 s on 16 vCPUs (AMD EPYC).", "r²SCAN+rVV10 single point with band energies, 2 runs (4 atoms, bands at 1 k-point): 4 s (135 k-points) and 7 s (144 k-points) on 4 vCPUs.", "HSE06 single point with band energies (4 atoms, 144 k-points, bands at 2 k-points): 7 s on 16 vCPUs (AMD EPYC).", "HSE06 single point (12 atoms, 16 k-points, cell with vacuum): 13 s on 16 vCPUs (AMD EPYC).", "Together these used 40 vCPU-minutes."]}}